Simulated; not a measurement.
{"formula": "PtIn6Si2O9", "space_group": "Fm-3m", "property": "spin–orbit splittings at the band edges", "method": {"name": "r²SCAN with spin–orbit coupling", "program": "dft", "known_error": "In our tests on 11 semiconductors with no atom heavier than tellurium, r²SCAN's split-off energies were typically 5% under the measured ones (in Carrier and Wei, arXiv:cond-mat/0403409), while its gaps are usually too narrow, and its spin splittings have had only one test against measurement (Sakano et al., arXiv:1205.3005)."}, "notes": ["The bands, and so the gap, were made self-consistent with spin–orbit coupling, with no atom moved.", "The crystal has an inversion, which with time reversal keeps every level twofold, so no band's spins are split.", "The remaining notes are on the crystal's structure and ground state.", "The gap of an oxide of Zn, Cd, In or tetravalent Sn in r²SCAN is often half the real one."], "structure": {"cell": {"a": 9.959}, "sites": [["Pt", "4a", 0, 0, 0], ["In", "24e", 0.2607, 0, 0], ["Si", "8c", 0.25, 0.25, 0.25], ["O", "4b", 0.5, 0.5, 0.5], ["O", "32f", 0.3451, 0.3451, 0.3451]], "relaxed_in": "r²SCAN", "starting_structure": "a guess, made by putting other elements into another crystal's structure, and relaxing or resizing it with learned potentials"}, "values": {"r²SCAN_gap_without_the_coupling_eV": 2.21, "r²SCAN_gap_with_the_coupling_eV": 2.16, "valence_top_at": "L", "conduction_bottom_at": "X", "valence_spin_splitting_meV": 0, "valence_spin_splitting_coefficient_α_eV_Å": 0, "conduction_spin_splitting_meV": 0, "conduction_spin_splitting_coefficient_α_eV_Å": 0}, "ground_state": {"method": "r²SCAN", "program": "dft", "energy_above_hull_meV_per_atom": 0, "magnetic_order": "none"}, "notes_on_the_results": {"notes": ["Without the coupling, neither edge is a threefold level that lies clear of the other bands, so no split-off energy is given."]}, "run_times": {"this_property": ["r²SCAN+SOC single point with band energies (18 atoms, 4×4×4 k-mesh, with a search for the band edges over many further k-points): 17 s on 16 vCPUs (AMD EPYC)."]}}